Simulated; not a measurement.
{"formula": "PrAgAl2", "space_group": "R-3m", "property": "optical response and colour of a metal", "method": {"name": "r²SCAN", "program": "our DFT code", "known_error": "In our tests on 21 metals, its reflectance near 633 nm missed the measured one by 4 percentage points in the median, but by 19 to 28 in copper, TiN and AuAl₂, and in an earlier test by 38 in VN."}, "notes": ["The spectrum is that of independent particles, without local fields or spin–orbit coupling. The free electrons' damping isn't calculated, but taken as 0.1 eV. The transitions between bands are smeared by 0.1 eV, and their lifetimes, which would smooth peaks and dips, are left out.", "A reflectance is a flat surface's at normal incidence, and the colour is that of its mirror reflection in daylight. They and ε are means over polarisations. The film is free-standing and has that mean ε, and the sunlight is AM1.5G. The sphere is far smaller than the wavelength, and a value for a range is a mean over photon energy. The dip is the lowest clear local minimum from 390 to 750 nm, and its place is only rough.", "r²SCAN puts the filled d bands of Ag too high, so any transitions from them begin too low, in a true metal by some tenths of an eV. The 4f electrons of Pr are held in the core, so every transition from or to them is missing.", "The lowest plasmon is taken as the first energy at which ε₁ rises through zero with an ε₂ under 2, or under 5 if that zero is sharp. The strongest peak of energy loss can lie far higher. Over 8 eV ε₁ often grazes zero, so the plasmon can be many eV wide, and another zero could have counted. Its energy hasn't been tested against measurement.", "The remaining notes are on the crystal's structure and ground state.", "Pr is calculated as trivalent, with its 4f electrons held in the core, so their moment and levels are left out. Its PAW file is pslibrary's, regenerated with an added f projector that was set by agreement with VASP."], "values": {"unscreened_plasma_energy_of_free_electrons_eV": 3.49, "least_unscreened_plasma_energy_over_polarisations_eV": 2.87, "polarisation_of_plasmon_and_onset": "across c", "lowest_plasmon_eV": 13.21, "interband_onset_eV": null, "reflectance_percent": {"450 nm": 56, "550 nm": 55, "633 nm": 53, "650 nm": 53}, "permittivity_at_633_nm": {"ε1": 4.4, "ε2": 22}, "dip_in_reflectance": {"wavelength_nm": 740, "reflectance_percent": 51}, "interband_ε2": {"0.5 eV": 84, "0.75 eV": 43, "1 eV": 25, "1.25 eV": 21, "1.5 eV": 20, "2 eV": 22, "3 eV": 16, "5 eV": 7.1}, "colour_CIELAB": {"L*": 79, "a*": -1, "b*": -1, "C*": 2}, "sunlight_absorbed_by_an_opaque_piece_percent": 42, "daylight_through_a_10_nm_film_percent": 19, "width_of_hyperbolic_range_eV": 0.0, "absorption_of_a_small_sphere_in_water_um2_per_um3": {"400 to 700 nm": 13, "700 to 1350 nm": 6.0}, "mean_interband_ε2_from_800_to_2500_nm": 34}, "structure": {"cell": {"a": 5.669, "c": 26.866}, "sites": [["Pr", "3a", 0, 0, 0], ["Pr", "6c", 0, 0, 0.1415], ["Ag", "3b", 0, 0, 0.5], ["Ag", "6c", 0, 0, 0.3353], ["Al", "18h", 0.1641, 0.8359, 0.2512]], "relaxed_in": "r²SCAN", "starting_structure": "a calculated one from the Materials Project"}, "ground_state": {"method": "r²SCAN", "program": "our DFT code", "energy_above_hull_meV_per_atom": 16, "magnetic_order_without_4f_moments": "none"}, "notes_on_the_results": {"notes": ["The free electrons' plasma energy is 3.49 eV (3.8 across c and 2.9 along c). The plasmon is given for light polarised across c, where the crystal conducts best. That polarisation's ε₁ first rises through zero at 1.37 eV, but with an ε₂ of 19 that is too damped to count as a plasmon. The lowest zero that is sharp, or has little loss, is the plasmon at 13.21 eV.", "For light polarised across c, the ε₂ of the transitions between bands is already over 1 at 0.3 eV, the lowest energy that is looked at, so no onset is given. A clear window, in which it stays under 1 just above the plasmon, is looked for only where the plasmon lies under 5 eV.", "The absorption of a small sphere of it in water has no strong, clear peak between 0.5 and 5 eV, but rises to 74 μm² per μm³ by 5 eV. The sphere's plasmon needs ε₁ near −3.5 and a small ε₂.", "From 1.07 eV to 1.36 eV, ε₁ is negative for one polarisation and positive for another. But to count as hyperbolic it has to be larger in size than ε₂ in both, and no such range is 0.05 eV wide. Within that stretch it comes nearest at 1.20 eV, where ε is −7.1 + 21i across c and 4.8 + 27i along c."]}, "run_times": {"this_property": ["Our DFT code, r²SCAN single point with independent-particle optics (12 atoms, 256 k-points, 87 empty bands): 35 min on 4 vCPUs (AMD EPYC)."]}}